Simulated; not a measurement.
{"formula": "BiCoIrO6", "space_group": "P4_2nm", "property": "magnetocrystalline anisotropy and orbital moments", "method": {"name": "r²SCAN with spin–orbit coupling, by second variation with a local stand-in for r²SCAN's exchange–correlation kernel in the spins' response", "program": "dft", "known_error": "On insulators with first-row d³ or high-spin d⁵ ions in our tests, it missed the measured anisotropy by up to 0.35 meV per magnetic atom."}, "notes": ["The finest k-mesh has 1,176 points, with 228 empty bands and a smearing of 0.1 eV.", "In the calculated order, spins are parallel out to 3.25 Å, and opposed in half of the Co–Ir pairs at 3.67 Å and in all of the Co–Co pairs at 4.68 Å. The real crystal's pattern can be another.", "An element's sites are numbered as they come in the structure.", "The remaining notes are on the crystal's structure and ground state.", "The magnetic orders were compared without spin–orbit coupling, which is strong on Ir, and can change which is lowest.", "r²SCAN+U can choose the wrong magnetic order, or give one to a crystal that really has none."], "caution": "Some of these results are doubtful; see the notes after them.", "structure": {"cell": {"a": 4.684, "c": 9.66}, "sites": [["Bi", "2a", 0, 0, 0], ["Co", "2a", 0, 0, 0.3309], ["Ir", "2a", 0, 0, 0.6679], ["O", "4c", 0.1796, 0.1796, 0.5051], ["O", "4c", 0.1938, 0.1938, 0.8187], ["O", "4c", 0.2091, 0.2091, 0.1714]], "relaxed_in": "r²SCAN+U (U = 2.3 eV on Co)", "starting_structure": "a calculated one from the Alexandria database"}, "values": {"anisotropy_constant_MJ_per_m3": null}, "ground_state": {"method": "r²SCAN+U", "program": "dft", "energy_above_hull_meV_per_atom": 23, "magnetic_order": "antiferromagnetic"}, "notes_on_the_results": {"notes": ["None of the figures below is given as a value, since r²SCAN loses the gap that the crystal has in its ground state.", "Spin–orbit coupling is added to the collinear state by second variation. In r²SCAN the spin moments within atomic spheres are Co ±2.60, Ir ±0.61, O1 ±0.09, O2 ±0.13, O3 ±0.05 μB. This calculation leaves out the U, so its moments and gap differ from the ground state's. The magnetic atoms are taken to be those of Co and Ir.", "The easy axis comes out as c. Spins at right angles to it, along a, cost 6.68 meV per magnetic atom more, so K = 20.21 MJ/m³, to within about 0.29 from the k-points and their smearing.", "Orbital moments within atomic spheres, in second variation, with the spins along c and then along a, and positive where parallel to the atom's spin: Co 0.075 and 0.097; Ir 0.038 and 0.061; O1 0.005 and 0.006; O2 0.008 and 0.004; O3 0.017 and 0.003 μB.", "The remaining notes are on the crystal's structure and ground state.", "The ground state's band edges weren't searched for again with spin–orbit coupling, so its gap with that may be too wide.", "The crystal has moments on Ir, which has no U, and in our tests on such compounds so narrow a gap in r²SCAN+U was typically a seventh of HSE06's."]}, "run_times": {"this_property": ["r²SCAN single point with force-theorem magnetic anisotropy, 3 runs (36 atoms, spin-polarised): from 2.0 min (32 k-points) to 14 min (147 k-points, 1,176-point k-mesh for the non-self-consistent bands) on 16 vCPUs (AMD EPYC), summing to 19 min.", "pymatgen, Ewald sums of magnetic dipoles: 1 s on 4 vCPUs (AMD EPYC).", "Together these used 5.0 vCPU-hours."]}}